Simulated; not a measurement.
{"material": "Bi on F-terminated diamond(111)", "family": "contacts to diamond", "design": {"semiconductor": "diamond", "face": "(111)", "contact": "Bi", "termination": "F"}, "name": "Bi on F-terminated diamond(111)", "semiconductor": "diamond", "semiconductor_face": "(111)", "contact": "Bi", "contact_structure": "arsenic type", "contact_space_group": "R-3m", "spin": "none, so any magnetic order is left out", "terminating_element": "F", "segregated_element": null, "method": "Periodic cells of alternating semiconductor and contact, each with two interfaces and its own orientation of the contact, which takes the strain. The learned potential PET-MAD chose each cell's endings and arrangement. Our DFT code then relaxed all but the semiconductor's middle in r²SCAN (PAW, 480 eV). A barrier joins r²SCAN's Fermi level to the bulk's HSE06 band edges through the electrostatic potential in that middle, with spin–orbit coupling in the valence edge. It and the interface energy are means of the cell's two interfaces. The interface energy is against the bulk semiconductor and the strained contact, whose strain energy is the learned potential's, at the chemical potentials given, which are in the middle of any range that is left free, and against the pure element for any added atoms. That with no reservoir has each cell at the potentials that favour it least, of those that the two crystals allow. A relaxation has settled once its forces are under 0.12 eV/Å and the next step promises under 0.03 eV, or once they are under 0.35 eV/Å and two steps have gained under 0.03 eV.", "check_against_measurements": {"summary": "This method failed its comparison with measurements on such contacts. Against published hole barriers of 38 contacts on bare or terminated diamond, it was 0.62 eV off (root mean square), and 0.31 eV too high on average. The difference between two contacts or terminations was 0.66 eV off, which ties with the 0.67 eV of predicting none. Compounds and interface energies are unchecked. That comparison came before terminated faces were made to keep their order, and a rerun of most of those cases was no better. The calculated gap is 5.30 eV, against a measured 5.47 (as quoted by Baumann and Nemanich, Journal of Applied Physics 83, 2072, 1998). So these values are this method's, and aren't known to be a real contact's.", "properties": {}}, "notes": ["the interface energy includes the added atoms' binding, against their own gas or crystal, so it can be negative", "every interface is clean and at 0 K; the search lets the outer 3 to 4 Å of each crystal mix, which for a reactive metal can take up most or all of the contact, as that may be only 11 Å thick", "the search is short and can miss the lowest arrangement, and the barriers have no image lowering or band bending", "the k-mesh is shifted to leave out the zone's centre, so states at a band's very edge aren't sampled; a negative barrier means that the Fermi level lies in the band, and its size is rough", "VASP supplied the band edges' small steps from the k-mesh to the true extrema, and the spin–orbit shift", "each face has one terminating atom for each of its outer atoms, and the search favoured arrangements that keep that layer on it under the contact"], "caution": "Some of these results are doubtful; see the notes after them.", "electron_barrier_eV": 0.65, "hole_barrier_eV": 4.65, "hse06_band_gap_eV": 5.3, "interface_energy_J_per_m2": -5.33, "interface_energy_with_no_reservoir_J_per_m2": -5.33, "values_are": "means over the cells", "cells_without_a_result": 0, "barrier_standard_error_eV": 0.13, "barrier_standard_error_is": "from the 0.23 eV by which such a contact's cells usually scatter", "chemical_potentials_against_the_elements_eV": {"C": 0.0, "Bi": 0.0}, "cells": [{"contact_face": "(01-12)", "contact_strains_percent": [2.9, -3.8], "area_angstrom2": 22.0, "formula": "C80Bi10F8", "electron_barrier_eV": 0.54, "hole_barrier_eV": 4.76, "interface_energy_J_per_m2": -5.51, "k_mesh": [6, 6, 1], "largest_force_eV_per_angstrom": 0.092, "relaxation_settled": true, "thickest_mixed_layer_angstrom": 0.0, "contact_atoms": 10, "contact_atoms_over_3.6_angstrom_from_the_semiconductors": 10, "structure_from_the_learned_potential": {"lattice_angstrom": [[0.0, 4.361, 0.0], [-5.035, 0.0, 0.0], [0.62, 0.18, 40.682]], "species": ["Bi", "Bi", "F", "F", "F", "F", "C", "C", "C", "C", "C", "C", "C", "C", "C", "C", "C", "C", "C", "C", "C", "C", "C", "C", "C", "C", "C", "C", "C", "C", "C", "C", "C", "C", "C", "C", "C", "C", "C", "C", "C", "C", "C", "C", "C", "C", "C", "C", "C", "C", "C", "C", "C", "C", "C", "C", "C", "C", "C", "C", "C", "C", "C", "C", "C", "C", "C", "C", "C", "C", "C", "C", "C", "C", "C", "C", "C", "C", "C", "C", "C", "C", "C", "C", "C", "C", "F", "F", "F", "F", "Bi", "Bi", "Bi", "Bi", "Bi", "Bi", "Bi", "Bi"], "cartesian_positions_angstrom": [[-4.789, 0.48, -14.986], [-2.725, 2.662, -14.976], [-2.516, 0.007, -11.892], [-1.256, 2.184, -11.893], [-3.779, 2.182, -11.89], [-5.038, -0.003, -11.892], [-2.518, 4.362, -10.515], [-1.258, 2.181, -10.517], [-5.036, 4.361, -10.515], [-3.777, 2.182, -10.512], [-2.516, 2.907, -10.018], [-1.258, 0.728, -10.017], [-3.778, 0.727, -10.017], [-5.035, 2.909, -10.015], [-2.517, 2.907, -8.472], [-3.774, 0.727, -8.471], [-1.258, 0.726, -8.47], [-5.034, 2.906, -8.47], [-5.034, 1.452, -7.959], [-2.516, 1.454, -7.958], [-3.775, 3.635, -7.959], [-1.258, 3.633, -7.958], [-5.034, 1.454, -6.419], [-3.775, 3.634, -6.418], [-2.517, 1.454, -6.417], [-1.258, 3.633, -6.418], [-2.516, 4.36, -5.905], [-5.034, -0.0, -5.904], [-3.776, 2.18, -5.904], [-1.257, 2.18, -5.905], [-2.516, -0.002, -4.366], [0.001, 0.0, -4.365], [-1.257, 2.18, -4.366], [-3.776, 2.18, -4.366], [-3.774, 0.726, -3.854], [0.001, 2.907, -3.853], [-1.259, 0.726, -3.853], [-2.517, 2.906, -3.854], [-3.777, 0.727, -2.313], [0.0, 2.907, -2.313], [-1.259, 0.727, -2.313], [-2.518, 2.907, -2.313], [-2.518, 1.454, -1.799], [-3.777, 3.634, -1.799], [0.0, 1.454, -1.799], [-1.259, 3.634, -1.799], [-2.518, 1.454, -0.257], [-3.777, 3.634, -0.257], [0.0, 1.454, -0.257], [-1.259, 3.634, -0.257], [-1.259, 2.18, 0.257], [-2.518, 4.361, 0.257], [-3.777, 2.18, 0.257], [0.0, 4.361, 0.257], [-1.259, 2.18, 1.799], [-2.518, 4.361, 1.799], [-3.777, 2.18, 1.799], [0.0, 4.361, 1.799], [0.0, 2.907, 2.313], [-1.259, 0.727, 2.313], [-2.518, 2.907, 2.313], [-3.777, 0.727, 2.313], [-0.002, 2.906, 3.854], [-1.259, 0.727, 3.854], [-2.518, 2.907, 3.853], [-3.778, 0.726, 3.854], [-5.036, 1.452, 4.367], [-2.518, 1.453, 4.366], [-1.26, 3.635, 4.368], [-3.778, 3.633, 4.367], [-0.003, 1.453, 5.907], [-1.26, 3.634, 5.908], [-2.518, 1.454, 5.906], [-3.778, 3.633, 5.906], [-2.52, 0.0, 6.417], [-5.036, 4.36, 6.419], [-1.26, 2.18, 6.42], [-3.778, 2.179, 6.417], [-2.518, 0.001, 7.963], [-1.26, 2.182, 7.967], [-5.038, 4.361, 7.967], [-3.779, 2.178, 7.962], [-2.521, 2.907, 8.459], [-1.261, 0.729, 8.465], [-3.777, 0.725, 8.459], [0.0, 2.906, 8.464], [-1.262, 0.73, 9.843], [-2.519, 2.905, 9.838], [-3.773, 0.724, 9.836], [-5.034, 2.905, 9.839], [-4.17, 0.674, 12.908], [-2.108, 2.855, 12.91], [-4.601, 0.672, 16.007], [-1.677, 2.852, 16.002], [-2.112, 2.856, 19.312], [-4.155, 0.675, 19.303], [-4.612, 0.648, 22.614], [-1.687, 2.828, 22.608]]}, "structure_relaxed_in_r2scan": {"lattice_angstrom": [[0.0, 4.361, 0.0], [-5.035, 0.0, 0.0], [0.63, 0.152, 41.432]], "species": ["Bi", "Bi", "F", "F", "F", "F", "C", "C", "C", "C", "C", "C", "C", "C", "C", "C", "C", "C", "C", "C", "C", "C", "C", "C", "C", "C", "C", "C", "C", "C", "C", "C", "C", "C", "C", "C", "C", "C", "C", "C", "C", "C", "C", "C", "C", "C", "C", "C", "C", "C", "C", "C", "C", "C", "C", "C", "C", "C", "C", "C", "C", "C", "C", "C", "C", "C", "C", "C", "C", "C", "C", "C", "C", "C", "C", "C", "C", "C", "C", "C", "C", "C", "C", "C", "C", "C", "F", "F", "F", "F", "Bi", "Bi", "Bi", "Bi", "Bi", "Bi", "Bi", "Bi"], "cartesian_positions_angstrom": [[-4.805, 0.531, -15.476], [-2.748, 2.711, -15.459], [-2.52, -0.0, -11.888], [-1.258, 2.185, -11.889], [-3.778, 2.185, -11.89], [-5.029, -0.005, -11.888], [-2.519, 4.361, -10.526], [-1.258, 2.179, -10.527], [-5.035, 4.361, -10.525], [-3.777, 2.181, -10.528], [-2.517, 2.907, -10.026], [-1.26, 0.726, -10.024], [-3.777, 0.728, -10.024], [-5.036, 2.907, -10.025], [-2.518, 2.907, -8.48], [-3.776, 0.727, -8.478], [-1.258, 0.727, -8.478], [-5.035, 2.908, -8.479], [-5.035, 1.454, -7.964], [-2.517, 1.454, -7.965], [-3.776, 3.634, -7.965], [-1.259, 3.634, -7.965], [-5.036, 1.454, -6.423], [-3.776, 3.634, -6.424], [-2.517, 1.454, -6.424], [-1.259, 3.634, -6.424], [-2.517, 4.361, -5.909], [-5.035, 0.0, -5.91], [-3.776, 2.181, -5.91], [-1.259, 2.181, -5.909], [-2.518, -0.0, -4.368], [0.0, -0.0, -4.369], [-1.259, 2.181, -4.368], [-3.777, 2.181, -4.368], [-3.777, 0.727, -3.854], [-0.0, 2.907, -3.854], [-1.259, 0.727, -3.854], [-2.518, 2.907, -3.854], [-3.777, 0.727, -2.313], [0.0, 2.907, -2.313], [-1.259, 0.727, -2.313], [-2.518, 2.907, -2.313], [-2.518, 1.454, -1.799], [-3.777, 3.634, -1.799], [0.0, 1.454, -1.799], [-1.259, 3.634, -1.799], [-2.518, 1.454, -0.257], [-3.777, 3.634, -0.257], [0.0, 1.454, -0.257], [-1.259, 3.634, -0.257], [-1.259, 2.18, 0.257], [-2.518, 4.361, 0.257], [-3.777, 2.18, 0.257], [0.0, 4.361, 0.257], [-1.259, 2.18, 1.799], [-2.518, 4.361, 1.799], [-3.777, 2.18, 1.799], [0.0, 4.361, 1.799], [0.0, 2.907, 2.313], [-1.259, 0.727, 2.313], [-2.518, 2.907, 2.313], [-3.777, 0.727, 2.313], [0.0, 2.908, 3.852], [-1.259, 0.727, 3.853], [-2.518, 2.907, 3.853], [-3.776, 0.726, 3.853], [-5.035, 1.454, 4.367], [-2.517, 1.454, 4.367], [-1.259, 3.634, 4.366], [-3.777, 3.634, 4.367], [0.0, 1.453, 5.907], [-1.259, 3.634, 5.906], [-2.518, 1.454, 5.907], [-3.777, 3.634, 5.907], [-2.518, -0.0, 6.419], [-5.036, 4.36, 6.421], [-1.259, 2.18, 6.421], [-3.776, 2.181, 6.421], [-2.518, 0.002, 7.964], [-1.26, 2.181, 7.967], [-5.036, 4.359, 7.966], [-3.777, 2.181, 7.966], [-2.518, 2.91, 8.466], [-1.259, 0.727, 8.469], [-3.778, 0.727, 8.465], [-0.001, 2.906, 8.471], [-1.254, 0.726, 9.831], [-2.516, 2.908, 9.828], [-3.778, 0.726, 9.828], [-5.035, 2.904, 9.833], [-4.174, 0.652, 13.24], [-2.115, 2.832, 13.245], [-4.602, 0.658, 16.299], [-1.694, 2.839, 16.305], [-2.124, 2.851, 19.604], [-4.175, 0.671, 19.595], [-4.602, 0.681, 22.886], [-1.694, 2.862, 22.898]]}}, {"contact_face": "(11-20)", "contact_strains_percent": [5.4, -3.8], "area_angstrom2": 32.9, "formula": "C120Bi10F12", "electron_barrier_eV": 0.67, "hole_barrier_eV": 4.63, "interface_energy_J_per_m2": -5.27, "k_mesh": [6, 4, 1], "largest_force_eV_per_angstrom": 0.088, "relaxation_settled": true, "thickest_mixed_layer_angstrom": 0.0, "contact_atoms": 10, "contact_atoms_over_3.6_angstrom_from_the_semiconductors": 10, "structure_from_the_learned_potential": {"lattice_angstrom": [[-2.518, -4.361, 0.0], [5.035, -4.361, 0.0], [0.036, -2.517, 36.902]], "species": ["Bi", "Bi", "Bi", "F", "F", "F", "F", "F", "F", "C", "C", "C", "C", "C", "C", "C", "C", "C", "C", "C", "C", "C", "C", "C", "C", "C", "C", "C", "C", "C", "C", "C", "C", "C", "C", "C", "C", "C", "C", "C", "C", "C", "C", "C", "C", "C", "C", "C", "C", "C", "C", "C", "C", "C", "C", "C", "C", "C", "C", "C", "C", "C", "C", "C", "C", "C", "C", "C", "C", "C", "C", "C", "C", "C", "C", "C", "C", "C", "C", "C", "C", "C", "C", "C", "C", "C", "C", "C", "C", "C", "C", "C", "C", "C", "C", "C", "C", "C", "C", "C", "C", "C", "C", "C", "C", "C", "C", "C", "C", "C", "C", "C", "C", "C", "C", "C", "C", "C", "C", "C", "C", "C", "C", "C", "C", "C", "C", "C", "C", "F", "F", "F", "F", "F", "F", "Bi", "Bi", "Bi", "Bi", "Bi", "Bi", "Bi"], "cartesian_positions_angstrom": [[2.991, -8.459, -16.385], [1.49, -6.108, -14.937], [1.079, -2.465, -14.982], [1.256, -6.541, -11.884], [2.517, -4.355, -11.891], [5.038, -4.357, -11.89], [1.262, -2.173, -11.887], [3.777, -6.541, -11.887], [-0.003, -4.355, -11.888], [5.037, -4.359, -10.518], [1.256, -6.54, -10.509], [2.518, -4.358, -10.518], [-0.002, -4.357, -10.514], [3.776, -6.54, -10.515], [1.255, -2.179, -10.511], [-0.002, -1.451, -10.016], [3.777, -3.633, -10.016], [-1.26, -3.632, -10.014], [1.26, -3.633, -10.016], [2.516, -5.812, -10.018], [-0.004, -5.813, -10.015], [-0.001, -1.452, -8.472], [3.775, -3.634, -8.472], [1.258, -3.634, -8.472], [-1.259, -3.634, -8.47], [2.517, -5.814, -8.474], [-0.002, -5.813, -8.472], [2.516, -2.907, -7.957], [3.775, -5.087, -7.957], [-1.26, -5.088, -7.956], [2.517, -7.268, -7.958], [-0.0, -2.906, -7.956], [1.259, -5.087, -7.956], [1.257, -5.089, -6.415], [-0.001, -2.908, -6.415], [2.515, -2.905, -6.416], [2.517, -7.269, -6.416], [-1.258, -5.086, -6.417], [3.775, -5.086, -6.417], [1.256, -2.178, -5.905], [2.518, -8.724, -5.904], [-0.0, -4.36, -5.902], [2.516, -4.359, -5.904], [1.258, -6.543, -5.903], [3.776, -6.54, -5.904], [1.26, -2.179, -4.367], [1.258, -6.544, -4.365], [2.518, -4.361, -4.364], [3.776, -6.542, -4.364], [-0.001, 0.001, -4.366], [0.0, -4.361, -4.363], [0.001, -1.453, -3.853], [3.777, -3.635, -3.852], [0.001, -5.815, -3.852], [-1.26, -3.636, -3.852], [2.516, -5.815, -3.853], [1.259, -3.633, -3.853], [0.0, -1.454, -2.313], [3.777, -3.634, -2.313], [0.0, -5.814, -2.313], [-1.259, -3.634, -2.313], [2.518, -5.814, -2.313], [1.259, -3.634, -2.313], [-1.259, -5.088, -1.799], [2.518, -7.268, -1.799], [1.259, -5.088, -1.799], [0.0, -2.907, -1.799], [3.777, -5.088, -1.799], [2.518, -2.907, -1.799], [-1.259, -5.088, -0.257], [2.518, -7.268, -0.257], [1.259, -5.088, -0.257], [0.0, -2.907, -0.257], [3.777, -5.088, -0.257], [2.518, -2.907, -0.257], [0.0, -4.361, 0.257], [-1.259, -2.18, 0.257], [2.518, -4.361, 0.257], [1.259, -2.18, 0.257], [0.0, 0.0, 0.257], [1.259, -6.541, 0.257], [0.0, -4.361, 1.799], [-1.259, -2.18, 1.799], [2.518, -4.361, 1.799], [1.259, -2.18, 1.799], [0.0, 0.0, 1.799], [1.259, -6.541, 1.799], [1.259, -3.634, 2.313], [0.0, -1.454, 2.313], [3.777, -3.634, 2.313], [0.0, -5.814, 2.313], [-1.259, -3.634, 2.313], [2.518, -5.814, 2.313], [1.262, -3.635, 3.852], [0.001, -1.455, 3.852], [3.776, -3.634, 3.852], [-0.002, -5.813, 3.854], [-1.26, -3.633, 3.854], [2.519, -5.815, 3.853], [3.779, -5.088, 4.363], [-1.26, -5.087, 4.367], [2.518, -2.907, 4.365], [0.003, -2.909, 4.364], [1.259, -5.088, 4.364], [2.515, -7.268, 4.366], [3.777, -5.085, 5.905], [-1.26, -5.086, 5.906], [2.517, -2.906, 5.906], [0.002, -2.904, 5.904], [1.258, -5.086, 5.904], [2.518, -7.266, 5.906], [-0.001, -4.358, 6.418], [5.036, -4.359, 6.42], [1.259, -6.54, 6.417], [1.26, -2.178, 6.419], [-1.259, -2.18, 6.417], [2.517, -4.36, 6.419], [1.261, -2.179, 7.962], [1.26, -6.539, 7.962], [-1.26, -2.177, 7.961], [0.001, -4.361, 7.962], [2.516, -8.716, 7.963], [2.521, -4.358, 7.962], [0.002, -1.451, 8.455], [-1.257, -3.632, 8.455], [1.261, -3.633, 8.457], [0.001, -5.816, 8.462], [2.517, -5.811, 8.462], [3.776, -3.63, 8.464], [-0.003, -1.455, 9.829], [0.007, -5.808, 9.835], [1.264, -3.624, 9.834], [-1.251, -3.63, 9.829], [2.52, -5.812, 9.835], [3.783, -3.631, 9.836], [1.467, -3.436, 12.963], [-1.47, -4.115, 12.912], [2.052, -6.157, 14.376], [-1.067, -5.867, 15.362], [1.236, -9.49, 16.616], [3.848, -7.643, 18.279], [1.098, -6.888, 19.499]]}, "structure_relaxed_in_r2scan": {"lattice_angstrom": [[-2.518, -4.361, 0.0], [5.035, -4.361, 0.0], [-0.142, -2.306, 37.35]], "species": ["Bi", "Bi", "Bi", "F", "F", "F", "F", "F", "F", "C", "C", "C", "C", "C", "C", "C", "C", "C", "C", "C", "C", "C", "C", "C", "C", "C", "C", "C", "C", "C", "C", "C", "C", "C", "C", "C", "C", "C", "C", "C", "C", "C", "C", "C", "C", "C", "C", "C", "C", "C", "C", "C", "C", "C", "C", "C", "C", "C", "C", "C", "C", "C", "C", "C", "C", "C", "C", "C", "C", "C", "C", "C", "C", "C", "C", "C", "C", "C", "C", "C", "C", "C", "C", "C", "C", "C", "C", "C", "C", "C", "C", "C", "C", "C", "C", "C", "C", "C", "C", "C", "C", "C", "C", "C", "C", "C", "C", "C", "C", "C", "C", "C", "C", "C", "C", "C", "C", "C", "C", "C", "C", "C", "C", "C", "C", "C", "C", "C", "C", "F", "F", "F", "F", "F", "F", "Bi", "Bi", "Bi", "Bi", "Bi", "Bi", "Bi"], "cartesian_positions_angstrom": [[2.935, -8.404, -16.615], [1.395, -5.987, -15.406], [1.012, -2.475, -15.362], [1.258, -6.54, -11.888], [2.52, -4.359, -11.889], [5.036, -4.36, -11.891], [1.263, -2.18, -11.888], [3.777, -6.541, -11.889], [0.0, -4.363, -11.889], [5.037, -4.359, -10.53], [1.259, -6.542, -10.527], [2.518, -4.36, -10.528], [0.002, -4.36, -10.528], [3.778, -6.541, -10.529], [1.26, -2.18, -10.527], [0.001, -1.452, -10.029], [3.777, -3.634, -10.026], [-1.257, -3.634, -10.028], [1.26, -3.633, -10.025], [2.518, -5.814, -10.028], [0.001, -5.814, -10.026], [0.001, -1.454, -8.482], [3.778, -3.633, -8.48], [1.259, -3.633, -8.479], [-1.259, -3.633, -8.481], [2.519, -5.814, -8.481], [0.0, -5.815, -8.48], [2.518, -2.908, -7.966], [3.778, -5.087, -7.967], [-1.259, -5.087, -7.967], [2.519, -7.268, -7.966], [-0.0, -2.907, -7.967], [1.259, -5.087, -7.966], [1.259, -5.089, -6.425], [0.0, -2.907, -6.425], [2.518, -2.906, -6.425], [2.519, -7.266, -6.425], [-1.258, -5.088, -6.425], [3.777, -5.088, -6.425], [1.259, -2.181, -5.91], [2.518, -8.72, -5.911], [0.0, -4.36, -5.91], [2.518, -4.36, -5.911], [1.259, -6.542, -5.909], [3.778, -6.541, -5.91], [1.259, -2.179, -4.368], [1.258, -6.541, -4.368], [2.518, -4.361, -4.369], [3.777, -6.54, -4.369], [0.001, -0.0, -4.368], [0.0, -4.361, -4.368], [-0.0, -1.454, -3.854], [3.777, -3.633, -3.854], [0.0, -5.814, -3.853], [-1.259, -3.632, -3.854], [2.517, -5.815, -3.854], [1.259, -3.633, -3.854], [0.0, -1.454, -2.313], [3.777, -3.634, -2.313], [0.0, -5.814, -2.313], [-1.259, -3.634, -2.313], [2.518, -5.814, -2.313], [1.259, -3.634, -2.313], [-1.259, -5.088, -1.799], [2.518, -7.268, -1.799], [1.259, -5.088, -1.799], [0.0, -2.907, -1.799], [3.777, -5.088, -1.799], [2.518, -2.907, -1.799], [-1.259, -5.088, -0.257], [2.518, -7.268, -0.257], [1.259, -5.088, -0.257], [0.0, -2.907, -0.257], [3.777, -5.088, -0.257], [2.518, -2.907, -0.257], [0.0, -4.361, 0.257], [-1.259, -2.18, 0.257], [2.518, -4.361, 0.257], [1.259, -2.18, 0.257], [0.0, 0.0, 0.257], [1.259, -6.541, 0.257], [0.0, -4.361, 1.799], [-1.259, -2.18, 1.799], [2.518, -4.361, 1.799], [1.259, -2.18, 1.799], [0.0, 0.0, 1.799], [1.259, -6.541, 1.799], [1.259, -3.634, 2.313], [0.0, -1.454, 2.313], [3.777, -3.634, 2.313], [0.0, -5.814, 2.313], [-1.259, -3.634, 2.313], [2.518, -5.814, 2.313], [1.259, -3.634, 3.853], [-0.0, -1.453, 3.854], [3.777, -3.634, 3.854], [0.0, -5.815, 3.854], [-1.258, -3.634, 3.853], [2.518, -5.815, 3.854], [3.776, -5.087, 4.369], [-1.259, -5.087, 4.367], [2.518, -2.907, 4.367], [-0.0, -2.907, 4.368], [1.259, -5.087, 4.366], [2.518, -7.269, 4.367], [3.776, -5.087, 5.909], [-1.259, -5.087, 5.908], [2.518, -2.906, 5.907], [-0.0, -2.907, 5.909], [1.259, -5.087, 5.907], [2.518, -7.267, 5.908], [-0.0, -4.361, 6.422], [5.035, -4.36, 6.423], [1.258, -6.54, 6.422], [1.259, -2.179, 6.422], [-1.259, -2.179, 6.423], [2.517, -4.359, 6.423], [1.258, -2.179, 7.967], [1.259, -6.54, 7.968], [-1.259, -2.181, 7.968], [-0.0, -4.36, 7.968], [2.517, -8.72, 7.969], [2.518, -4.36, 7.969], [-0.001, -1.452, 8.47], [-1.259, -3.633, 8.47], [1.259, -3.633, 8.468], [-0.0, -5.814, 8.47], [2.518, -5.814, 8.471], [3.775, -3.632, 8.473], [-0.001, -1.449, 9.83], [-0.001, -5.817, 9.832], [1.258, -3.631, 9.829], [-1.258, -3.63, 9.831], [2.522, -5.812, 9.831], [3.775, -3.631, 9.834], [1.606, -3.517, 13.237], [-1.295, -4.378, 13.293], [2.21, -6.31, 14.494], [-0.867, -6.219, 15.784], [1.401, -9.494, 16.675], [3.615, -7.521, 18.534], [0.848, -6.454, 19.448]]}}, {"contact_face": "(0001)", "contact_strains_percent": [-3.8, -3.8], "area_angstrom2": 32.9, "formula": "C132Bi16F12", "electron_barrier_eV": 0.75, "hole_barrier_eV": 4.55, "interface_energy_J_per_m2": -5.21, "k_mesh": [6, 4, 1], "largest_force_eV_per_angstrom": 0.116, "relaxation_settled": true, "thickest_mixed_layer_angstrom": 0.0, "contact_atoms": 16, "contact_atoms_over_3.6_angstrom_from_the_semiconductors": 16, "structure_from_the_learned_potential": {"lattice_angstrom": [[0.0, 4.361, 0.0], [-7.553, 0.0, 0.0], [3.297, -1.015, 46.654]], "species": ["Bi", "Bi", "Bi", "Bi", "F", "F", "F", "F", "F", "F", "C", "C", "C", "C", "C", "C", "C", "C", "C", "C", "C", "C", "C", "C", "C", "C", "C", "C", "C", "C", "C", "C", "C", "C", "C", "C", "C", "C", "C", "C", "C", "C", "C", "C", "C", "C", "C", "C", "C", "C", "C", "C", "C", "C", "C", "C", "C", "C", "C", "C", "C", "C", "C", "C", "C", "C", "C", "C", "C", "C", "C", "C", "C", "C", "C", "C", "C", "C", "C", "C", "C", "C", "C", "C", "C", "C", "C", "C", "C", "C", "C", "C", "C", "C", "C", "C", "C", "C", "C", "C", "C", "C", "C", "C", "C", "C", "C", "C", "C", "C", "C", "C", "C", "C", "C", "C", "C", "C", "C", "C", "C", "C", "C", "C", "C", "C", "C", "C", "C", "C", "C", "C", "C", "C", "C", "C", "C", "C", "C", "C", "C", "C", "F", "F", "F", "F", "F", "F", "Bi", "Bi", "Bi", "Bi", "Bi", "Bi", "Bi", "Bi", "Bi", "Bi", "Bi", "Bi"], "cartesian_positions_angstrom": [[-5.208, 2.325, -18.043], [-1.363, 4.504, -18.068], [-0.453, 4.487, -14.939], [-5.983, 2.305, -14.91], [-1.256, 2.184, -11.889], [-2.517, 0.002, -11.887], [-6.297, 2.179, -11.887], [-5.037, 4.365, -11.891], [-3.774, 2.182, -11.886], [0.01, -0.003, -11.886], [-1.261, 2.183, -10.512], [-2.52, 0.003, -10.516], [-3.779, 2.184, -10.516], [-5.036, 4.363, -10.516], [-6.296, 2.182, -10.504], [-0.002, 0.003, -10.504], [-2.52, 2.91, -10.016], [-3.778, 0.731, -10.016], [-1.262, 0.728, -10.013], [-0.001, 2.91, -10.012], [-5.037, 2.91, -10.014], [-6.295, 0.729, -10.012], [-2.518, 2.908, -8.471], [-3.777, 0.728, -8.471], [-1.259, 0.729, -8.468], [-0.001, 2.907, -8.468], [-5.037, 2.909, -8.469], [-6.295, 0.727, -8.467], [-1.26, 3.635, -7.957], [-3.777, 3.635, -7.957], [-2.519, 1.455, -7.956], [-6.296, 3.634, -7.955], [-0.0, 1.454, -7.954], [-5.036, 1.454, -7.956], [-1.261, 3.635, -6.416], [-3.777, 3.635, -6.417], [-6.294, 3.635, -6.416], [-2.518, 1.455, -6.416], [-5.036, 1.454, -6.416], [-0.001, 1.454, -6.415], [-6.295, 2.181, -5.903], [-3.777, 2.182, -5.904], [-5.035, 0.0, -5.903], [-0.001, 4.36, -5.904], [-1.26, 2.182, -5.904], [-2.519, 4.362, -5.905], [-2.518, 0.001, -4.365], [-6.294, 2.181, -4.363], [-3.777, 2.181, -4.364], [-7.554, -0.0, -4.364], [-5.036, 0.0, -4.364], [-1.259, 2.181, -4.365], [-3.777, 0.727, -3.852], [-5.035, 2.908, -3.852], [-1.259, 0.728, -3.852], [-2.518, 2.908, -3.853], [-6.295, 0.727, -3.852], [-7.554, 2.907, -3.852], [-3.777, 0.727, -2.313], [-5.036, 2.907, -2.313], [-1.259, 0.727, -2.313], [-2.518, 2.907, -2.313], [-6.294, 0.727, -2.313], [-7.553, 2.907, -2.313], [-2.518, 1.454, -1.799], [-3.777, 3.634, -1.799], [0.0, 1.454, -1.799], [-1.259, 3.634, -1.799], [-5.036, 1.454, -1.799], [-6.294, 3.634, -1.799], [-2.518, 1.454, -0.257], [-3.777, 3.634, -0.257], [0.0, 1.454, -0.257], [-1.259, 3.634, -0.257], [-5.036, 1.454, -0.257], [-6.294, 3.634, -0.257], [-1.259, 2.18, 0.257], [-2.518, 4.361, 0.257], [-6.294, 2.18, 0.257], [0.0, 4.361, 0.257], [-3.777, 2.18, 0.257], [-5.036, 4.361, 0.257], [-1.259, 2.18, 1.799], [-2.518, 4.361, 1.799], [-6.294, 2.18, 1.799], [0.0, 4.361, 1.799], [-3.777, 2.18, 1.799], [-5.036, 4.361, 1.799], [0.0, 2.907, 2.313], [-1.259, 0.727, 2.313], [-5.036, 2.907, 2.313], [-6.294, 0.727, 2.313], [-2.518, 2.907, 2.313], [-3.777, 0.727, 2.313], [-0.0, 2.907, 3.853], [-1.259, 0.728, 3.852], [-5.035, 2.906, 3.852], [-6.294, 0.726, 3.852], [-2.518, 2.908, 3.852], [-3.776, 0.727, 3.853], [-1.259, 3.635, 4.365], [-6.294, 3.633, 4.365], [0.0, 1.453, 4.365], [-3.777, 3.634, 4.366], [-2.517, 1.454, 4.365], [-5.036, 1.453, 4.365], [-1.26, 3.634, 5.905], [-6.295, 3.634, 5.906], [-0.0, 1.454, 5.905], [-3.778, 3.635, 5.906], [-2.52, 1.454, 5.905], [-5.034, 1.453, 5.905], [-1.26, 2.18, 6.418], [-0.001, 4.361, 6.418], [-3.778, 2.182, 6.418], [-2.519, 4.361, 6.417], [-5.036, -0.0, 6.418], [-6.293, 2.18, 6.418], [-0.001, -0.001, 7.958], [-1.261, 2.18, 7.959], [-3.776, 2.18, 7.959], [-2.52, 0.001, 7.957], [-5.036, 4.36, 7.958], [-6.295, 2.181, 7.958], [-0.001, 2.907, 8.471], [-3.778, 0.726, 8.474], [-5.036, 2.907, 8.474], [-1.26, 0.725, 8.471], [-2.519, 2.91, 8.473], [-6.295, 0.726, 8.47], [-5.037, 2.909, 10.019], [0.0, 2.906, 10.016], [-3.777, 0.729, 10.019], [-1.261, 0.728, 10.017], [-2.519, 2.909, 10.017], [-6.294, 0.727, 10.015], [0.0, 1.453, 10.51], [-1.258, 3.634, 10.516], [-6.296, 3.634, 10.512], [-3.777, 3.636, 10.518], [-5.036, 1.455, 10.519], [-2.519, 1.456, 10.519], [-3.773, 3.638, 11.886], [-7.551, 1.453, 11.887], [-1.256, 3.63, 11.89], [-6.299, 3.636, 11.89], [-5.035, 1.454, 11.893], [-2.519, 1.45, 11.888], [-6.092, 3.514, 14.972], [-0.55, 1.335, 14.951], [-1.956, 1.321, 17.943], [-5.673, 3.507, 18.136], [-4.421, 1.326, 19.87], [-0.737, 3.503, 19.65], [-1.863, 1.322, 22.618], [-5.636, 3.504, 22.613], [-3.108, 3.504, 24.324], [-6.924, 1.325, 24.342], [-0.631, 3.487, 26.91], [-4.389, 1.306, 26.869]]}, "structure_relaxed_in_r2scan": {"lattice_angstrom": [[0.0, 4.361, 0.0], [-7.553, 0.0, 0.0], [3.291, -0.961, 47.398]], "species": ["Bi", "Bi", "Bi", "Bi", "F", "F", "F", "F", "F", "F", "C", "C", "C", "C", "C", "C", "C", "C", "C", "C", "C", "C", "C", "C", "C", "C", "C", "C", "C", "C", "C", "C", "C", "C", "C", "C", "C", "C", "C", "C", "C", "C", "C", "C", "C", "C", "C", "C", "C", "C", "C", "C", "C", "C", "C", "C", "C", "C", "C", "C", "C", "C", "C", "C", "C", "C", "C", "C", "C", "C", "C", "C", "C", "C", "C", "C", "C", "C", "C", "C", "C", "C", "C", "C", "C", "C", "C", "C", "C", "C", "C", "C", "C", "C", "C", "C", "C", "C", "C", "C", "C", "C", "C", "C", "C", "C", "C", "C", "C", "C", "C", "C", "C", "C", "C", "C", "C", "C", "C", "C", "C", "C", "C", "C", "C", "C", "C", "C", "C", "C", "C", "C", "C", "C", "C", "C", "C", "C", "C", "C", "C", "C", "F", "F", "F", "F", "F", "F", "Bi", "Bi", "Bi", "Bi", "Bi", "Bi", "Bi", "Bi", "Bi", "Bi", "Bi", "Bi"], "cartesian_positions_angstrom": [[-5.041, 2.276, -18.571], [-1.446, 4.457, -18.544], [-0.462, 4.484, -15.362], [-6.015, 2.303, -15.401], [-1.258, 2.181, -11.886], [-2.512, 0.006, -11.89], [-6.292, 2.179, -11.883], [-5.037, 4.364, -11.884], [-3.78, 2.182, -11.89], [-0.002, 0.003, -11.884], [-1.258, 2.183, -10.527], [-2.518, 0.003, -10.531], [-3.776, 2.183, -10.53], [-5.036, 4.363, -10.526], [-6.294, 2.181, -10.524], [-0.0, 0.002, -10.525], [-2.517, 2.91, -10.026], [-3.776, 0.729, -10.026], [-1.259, 0.729, -10.025], [0.002, 2.91, -10.023], [-5.035, 2.908, -10.025], [-6.295, 0.728, -10.022], [-2.519, 2.908, -8.479], [-3.776, 0.727, -8.478], [-1.258, 0.727, -8.478], [-0.0, 2.908, -8.477], [-5.036, 2.907, -8.478], [-6.293, 0.728, -8.476], [-1.26, 3.634, -7.964], [-3.778, 3.635, -7.965], [-2.517, 1.455, -7.965], [-6.294, 3.635, -7.964], [0.0, 1.455, -7.964], [-5.034, 1.454, -7.964], [-1.26, 3.635, -6.424], [-3.777, 3.634, -6.424], [-6.294, 3.634, -6.423], [-2.516, 1.454, -6.424], [-5.034, 1.454, -6.423], [-0.0, 1.454, -6.423], [-6.294, 2.18, -5.911], [-3.775, 2.181, -5.91], [-5.035, 0.001, -5.91], [-0.0, 4.361, -5.911], [-1.258, 2.182, -5.909], [-2.519, 4.362, -5.911], [-2.518, 0.001, -4.37], [-6.294, 2.18, -4.369], [-3.776, 2.182, -4.369], [-7.554, 0.0, -4.369], [-5.036, 0.001, -4.368], [-1.258, 2.181, -4.368], [-3.777, 0.728, -3.854], [-5.035, 2.908, -3.854], [-1.259, 0.727, -3.854], [-2.517, 2.909, -3.854], [-6.295, 0.727, -3.853], [-7.552, 2.908, -3.854], [-3.777, 0.727, -2.313], [-5.036, 2.907, -2.313], [-1.259, 0.727, -2.313], [-2.518, 2.907, -2.313], [-6.294, 0.727, -2.313], [-7.553, 2.907, -2.313], [-2.518, 1.454, -1.799], [-3.777, 3.634, -1.799], [0.0, 1.454, -1.799], [-1.259, 3.634, -1.799], [-5.036, 1.454, -1.799], [-6.294, 3.634, -1.799], [-2.518, 1.454, -0.257], [-3.777, 3.634, -0.257], [0.0, 1.454, -0.257], [-1.259, 3.634, -0.257], [-5.036, 1.454, -0.257], [-6.294, 3.634, -0.257], [-1.259, 2.18, 0.257], [-2.518, 4.361, 0.257], [-6.294, 2.18, 0.257], [0.0, 4.361, 0.257], [-3.777, 2.18, 0.257], [-5.036, 4.361, 0.257], [-1.259, 2.18, 1.799], [-2.518, 4.361, 1.799], [-6.294, 2.18, 1.799], [0.0, 4.361, 1.799], [-3.777, 2.18, 1.799], [-5.036, 4.361, 1.799], [0.0, 2.907, 2.313], [-1.259, 0.727, 2.313], [-5.036, 2.907, 2.313], [-6.294, 0.727, 2.313], [-2.518, 2.907, 2.313], [-3.777, 0.727, 2.313], [-0.001, 2.908, 3.853], [-1.26, 0.728, 3.853], [-5.037, 2.908, 3.853], [-6.296, 0.729, 3.853], [-2.519, 2.906, 3.853], [-3.778, 0.728, 3.853], [-1.26, 3.634, 4.366], [-6.296, 3.636, 4.366], [-0.001, 1.454, 4.368], [-3.778, 3.634, 4.366], [-2.519, 1.453, 4.368], [-5.036, 1.455, 4.367], [-1.261, 3.634, 5.907], [-6.296, 3.635, 5.907], [-0.002, 1.454, 5.908], [-3.778, 3.636, 5.906], [-2.519, 1.454, 5.908], [-5.037, 1.456, 5.908], [-1.261, 2.181, 6.422], [-0.002, 4.361, 6.421], [-3.777, 2.182, 6.42], [-2.519, 4.361, 6.421], [-5.037, 0.002, 6.42], [-6.296, 2.182, 6.421], [-0.002, -0.002, 7.961], [-1.261, 2.182, 7.962], [-3.779, 2.183, 7.961], [-2.52, -0.001, 7.962], [-5.036, 4.361, 7.96], [-6.295, 2.181, 7.961], [-0.002, 2.907, 8.476], [-3.778, 0.729, 8.474], [-5.037, 2.908, 8.477], [-1.261, 0.727, 8.473], [-2.52, 2.907, 8.478], [-6.296, 0.727, 8.472], [-5.038, 2.908, 10.023], [-0.002, 2.907, 10.021], [-3.78, 0.728, 10.021], [-1.261, 0.728, 10.019], [-2.52, 2.908, 10.025], [-6.298, 0.727, 10.017], [-0.002, 1.453, 10.518], [-1.26, 3.636, 10.524], [-6.297, 3.636, 10.521], [-3.779, 3.636, 10.526], [-5.04, 1.454, 10.522], [-2.52, 1.453, 10.525], [-3.776, 3.636, 11.887], [-7.556, 1.453, 11.877], [-1.262, 3.635, 11.883], [-6.3, 3.64, 11.881], [-5.039, 1.452, 11.882], [-2.521, 1.454, 11.885], [-5.973, 3.502, 15.212], [-0.433, 1.322, 15.214], [-2.069, 1.33, 18.09], [-5.629, 3.512, 18.36], [-4.49, 1.331, 20.137], [-0.75, 3.511, 19.723], [-1.874, 1.322, 22.739], [-5.683, 3.504, 22.671], [-3.179, 3.503, 24.402], [-6.908, 1.324, 24.45], [-0.62, 3.494, 26.998], [-4.33, 1.315, 27.273]]}}], "notes_on_the_results": {"notes": ["in cell 2 the thin contact has sheared, changed its structure or lost its order, as most atoms in its middle have left its crystal's sites, and the interface energy includes what that gained"]}, "run_times": ["structure search with the learned potential PET-MAD, 3 runs (98 to 160 atoms): 698 to 1,145 s each on 16 vCPUs (AMD EPYC).", "r²SCAN relaxation in our DFT code, 3 runs (98 to 160 atoms): 220 to 344 s each on 16 vCPUs (Intel Xeon).", "r²SCAN single point in our DFT code, 3 runs (98 to 160 atoms): 225 to 457 s each on 16 vCPUs (Intel Xeon)."]}